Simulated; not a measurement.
{"property": "hyperfine couplings of a paramagnetic defect, as ESR and ENDOR would see them", "host": "orthorhombic Si₂N₂O", "formula": "Si2N2O", "defect": "F on a site of O next to a vacancy of Si", "symbol": "F_O–v_Si", "charge": -1, "spin_S": "1", "method": "Every coupling is calculated by DFT, and not measured, in the plane-wave PAW program VASP 6.6.1 (a patched build), with the tensors as in Szász, Hornos, Marsman and Gali (Phys. Rev. B 88, 075202). Each is under its method's name: the screened hybrid HSE06; DD-PBE0, an unscreened hybrid with a share of 1/ε∞ = 0.311 of exact exchange (with ε∞ from r²SCAN in our DFT code); the meta-GGA r²SCAN; or the GGA PBEsol. With less exact exchange a trapped carrier tends to spread further. The cell has 160 sites, on r²SCAN's lattice from our DFT code, with the Γ point alone, a cutoff of 400 eV and the PAW files F, N, O and Si_GW. The starting structure and the spin came from an earlier search over sites, shapes and spins, in r²SCAN and HSE06 in our DFT code. HSE06 relaxed it at that spin, aiming at forces under 0.05 eV/Å. Each method was then made self-consistent at that one structure and spin, from HSE06's orbitals. The contact term includes VASP's perturbative term for the core's polarisation at F, N and O, which VASP finds with a GGA's potential in every method. It leaves out the frozen core's polarisation at Si. No zero-field splitting is given, since this method can't give one for spins on heavier atoms or on separate anions. The calculation is scalar-relativistic, with no spin–orbit coupling, and so has no g shift and no orbital term. It has no vibrations either. Nuclear spins, moments and abundances are from EasySpin's table, after Stone (IAEA INDC(NDS)-0658 and 0650).", "lab_check": "For nuclei other than transition-metal guests' own, the method passed its check against 73 measured couplings of 45 centres: HSE06's median error in a coupling's size was 7%, with 65 within 30%. DD-PBE0's was 7%, r²SCAN's 10% and PBEsol's 19%. HSE06's median error in 16 measured quadrupole couplings' sizes was 8%, and 58 of 71 centres had the point group of their source's model. Signs weren't checked, and many of the measured values were read from abstracts or from others' tables. Another 8 measured centres have no finished calculation.", "known_error": "In tests in HSE06 on a few centres, the largest coupling of the atom with the most spin changed by up to 7% in a cell twice as large (5 centres, in SiC, AlN, Si₃N₄ and HfO₂), by up to 3% with a higher cutoff and finer grids (9 centres), and by under 1% when relaxed further (10). In the first two of those tests, weaker couplings changed by up to 11% and 6%. All of those were at the Γ point. For five more centres in smaller cells of InGaZnO₄, In₂O₃ and ZnO, three of them at a mean-value point, the higher cutoff and finer grids changed none by over 4%. In narrower gaps the spin reaches further, and the errors are larger: for Se⁺ in Si, in PBEsol, 512 sites on a mesh changed the nearest Si's coupling by about 20%, and a weaker one by over a factor of two. Each PAW file was tested on a few small radicals or free ions, against all-electron X2C in PySCF in the same functional, with the coupling's operator by our own code. Each isotope below has VASP's error in a for the worst test with s-like spin, and for the worst with pure p or d spin, whose a comes from polarisation alone, where there was such a test. Those errors are percentages of the all-electron HSE06 value, and a positive one lies on the side away from zero. With p or d spin, much of r²SCAN's and PBEsol's difference from HSE06 in a is this error in the core's treatment, so b and the atoms' spins compare the functionals more fairly. The field gradients weren't tested in that way. Quadrupole couplings of B, Zn, Ga, Ge and In may be somewhat off. Searching 61 defects again, with three times the random moves, found a lower state at 7 of their 183 stable charges (4%).", "definitions": "Couplings are for H = S·A·I, with the state's whole spin S, and include the sign of the isotope's magnetic moment. The isotropic part a is the contact term. The axial part b is half of the dipolar principal value of largest size, so an axial tensor has a + 2b along its axis and a − b across it. At g = 2, 28.0 MHz splits a line by 1 mT. Vzz is the electric field gradient's principal value of largest size, and η is |Vxx − Vyy|/|Vzz|. In the methods other than HSE06, b and Vzz are from the principal values whose axes lie nearest to HSE06's. An atom's spin is the net spin, in electrons, of all the space that is nearer to it than to any other atom, so a vacancy's is shared among its neighbours. The parts by angular momentum are those within its PAW sphere, which misses much of a diffuse orbital and can take in some of a neighbour's. Places are in Å from the defect's middle. They and the axes are in the Cartesian frame of the primitive cell below. A small v is a vacancy.", "structure_in_HSE06": {"in_words": "One F lies on a 2-fold site of O, with 1 Si at 1.58 Å. A 4-fold site of Si is empty, 1.78 Å from the F.", "atoms_as_element_x_y_z_spin": ["F 0.86 0.19 0.14 0.00", "Si 2.37 -0.19 -0.14 0.00", "N -1.94 1.03 0.60 0.16", "N -1.17 -1.82 0.59 0.78", "N -1.13 -0.32 -2.06 0.79"]}, "spin_on_all_atoms_by_element": {"HSE06": {"F": 0.0, "N": 1.92, "O": 0.02, "Si": 0.06}, "DD-PBE0": {"F": 0.0, "N": 1.93, "O": 0.02, "Si": 0.05}, "r²SCAN": {"F": 0.0, "N": 1.93, "O": 0.03, "Si": 0.05}, "PBEsol": {"F": 0.0, "N": 1.88, "O": 0.04, "Si": 0.08}}, "isotopes": {"¹⁹F": {"I": "1/2", "γ/2π_MHz/T": 40.078, "natural_abundance_percent": 100.0, "tests_on_radicals": {"with s-like spin": {"all_electron_a_in_HSE06_MHz": 999, "VASP's_error_percent": {"HSE06": -1, "r²SCAN": 7, "PBEsol": 0}}, "with pure p spin": {"all_electron_a_in_HSE06_MHz": 153, "VASP's_error_percent": {"HSE06": 32, "r²SCAN": 205, "PBEsol": 59}}, "VASP's_error_in_b_in_HSE06_percent": 1}}, "¹⁴N": {"I": "1", "γ/2π_MHz/T": 3.078, "Q_barn": 0.02044, "natural_abundance_percent": 99.632, "tests_on_radicals": {"with s-like spin": {"all_electron_a_in_HSE06_MHz": 127, "VASP's_error_percent": {"HSE06": 2, "r²SCAN": 13, "PBEsol": 5}}, "with pure p spin": {"all_electron_a_in_HSE06_MHz": 26.2, "VASP's_error_percent": {"HSE06": 6, "r²SCAN": 67, "PBEsol": 22}}, "VASP's_error_in_b_in_HSE06_percent": 3}}, "²⁹Si": {"I": "1/2", "γ/2π_MHz/T": -8.465, "natural_abundance_percent": 4.6832, "tests_on_radicals": {"with s-like spin": {"all_electron_a_in_HSE06_MHz": -416, "VASP's_error_percent": {"HSE06": 1, "r²SCAN": -5, "PBEsol": 2}}, "with pure p spin": {"all_electron_a_in_HSE06_MHz": -145, "VASP's_error_percent": {"HSE06": 3, "r²SCAN": -15, "PBEsol": 8}}, "VASP's_error_in_b_in_HSE06_percent": -1}}, "¹⁷O": {"I": "5/2", "γ/2π_MHz/T": -5.774, "Q_barn": -0.0256, "natural_abundance_percent": 0.038, "tests_on_radicals": {"with s-like spin": {"all_electron_a_in_HSE06_MHz": -275, "VASP's_error_percent": {"HSE06": 3, "r²SCAN": 15, "PBEsol": 6}}, "with pure p spin": {"all_electron_a_in_HSE06_MHz": -58.8, "VASP's_error_percent": {"HSE06": 5, "r²SCAN": 69, "PBEsol": 19}}, "VASP's_error_in_b_in_HSE06_percent": 2}}}, "about_the_shells": "No symmetry was imposed on the runs. The approximate point group has those of the crystal's operations that keep the nearby atoms within 0.07 Å (0.2 Å in a flexible network, if its bonds match), and the main spins and their couplings within 15%, in HSE06 or on a mesh if one was run. Spins and tensors are averaged over it, since the supercell and its k-point often have less symmetry than the defect. Where they split like nuclei by more than that, the group found is too low. A shell is the nuclei of one element that lie about as far from the defect's middle and whose principal values match within about 5% of the largest, by symmetry or by chance. Its values are their mean, and its place, neighbours and axis are those of one of them. Only the defect's own atoms, those with the most spin and the most strongly coupled are given, and none that lies nearly as close to the defect's image in the next cell. The values are for one frozen structure, whose spin can be gathered on fewer atoms than ESR finds. A real centre that hops or tunnels between like distortions shows their average, and one on another of the host's sites may differ.", "approximate_point_group": "C1", "shells": [{"nucleus": "¹⁹F", "count": 1, "role": "the defect's own", "place_Å": "0.86 0.19 0.14", "from_the_nearest_atom_with_the_most_spin_Å": 3.01, "neighbours": "1 Si at 1.58 Å", "spin_on_each_atom": {"HSE06": 0.001, "DD-PBE0": 0.001, "r²SCAN": 0.0, "PBEsol": 0.001}, "spin_in_its_sphere_in_HSE06": {"p": 0.001}, "isotropic_a_MHz": {"HSE06": -5.95, "DD-PBE0": -5.09, "r²SCAN": -7.41, "PBEsol": -7.74}, "core's_part_of_a_in_HSE06_MHz": -0.88, "axial_b_MHz": {"HSE06": 2.09, "DD-PBE0": 2.21, "r²SCAN": 1.96, "PBEsol": 1.3}, "principal_values_in_HSE06_MHz": [-9.2, -6.88, -1.76], "axis_of_b_in_HSE06": "0.73 0.31 0.62"}, {"nucleus": "¹⁴N", "count": 1, "role": "the one with the most spin in HSE06", "place_Å": "-1.13 -0.32 -2.06", "neighbours": "2 Si at 1.68 to 1.69 Å", "spin_on_each_atom": {"HSE06": 0.794, "DD-PBE0": 0.816, "r²SCAN": 0.765, "PBEsol": 0.667}, "spin_in_its_sphere_in_HSE06": {"s": 0.028, "p": 0.513}, "isotropic_a_MHz": {"HSE06": 24.9, "DD-PBE0": 26.0, "r²SCAN": 34.6, "PBEsol": 18.9}, "core's_part_of_a_in_HSE06_MHz": -18.2, "axial_b_MHz": {"HSE06": 18.5, "DD-PBE0": 19.0, "r²SCAN": 18.2, "PBEsol": 15.5}, "principal_values_in_HSE06_MHz": [62.0, 6.63, 6.02], "axis_of_b_in_HSE06": "0.00 0.03 1.00", "quadrupole_coupling_eQVzz/h_MHz": {"HSE06": 5.34, "DD-PBE0": 5.49, "r²SCAN": 5.07, "PBEsol": 4.31}, "η_in_HSE06": 0.65}, {"nucleus": "¹⁴N", "count": 1, "place_Å": "-1.17 -1.82 0.59", "from_the_nearest_atom_with_the_most_spin_Å": 3.04, "neighbours": "2 Si at 1.69 to 1.71 Å", "spin_on_each_atom": {"HSE06": 0.778, "DD-PBE0": 0.807, "r²SCAN": 0.74, "PBEsol": 0.657}, "spin_in_its_sphere_in_HSE06": {"s": 0.024, "p": 0.5}, "isotropic_a_MHz": {"HSE06": 20.9, "DD-PBE0": 21.5, "r²SCAN": 31.5, "PBEsol": 18.8}, "core's_part_of_a_in_HSE06_MHz": -17.9, "axial_b_MHz": {"HSE06": 17.7, "DD-PBE0": 18.3, "r²SCAN": 16.9, "PBEsol": 13.7}, "principal_values_in_HSE06_MHz": [56.2, 4.08, 2.47], "axis_of_b_in_HSE06": "-0.47 0.88 -0.11", "quadrupole_coupling_eQVzz/h_MHz": {"HSE06": 4.87, "DD-PBE0": 5.1, "r²SCAN": 4.52, "PBEsol": 3.54}, "η_in_HSE06": 0.61}, {"nucleus": "¹⁴N", "count": 1, "place_Å": "-1.94 1.03 0.60", "from_the_nearest_atom_with_the_most_spin_Å": 3.1, "neighbours": "2 Si at 1.64 to 1.65 Å", "spin_on_each_atom": {"HSE06": 0.162, "DD-PBE0": 0.133, "r²SCAN": 0.2, "PBEsol": 0.262}, "spin_in_its_sphere_in_HSE06": {"s": 0.018, "p": 0.108}, "isotropic_a_MHz": {"HSE06": 23.1, "DD-PBE0": 21.0, "r²SCAN": 27.7, "PBEsol": 28.0}, "core's_part_of_a_in_HSE06_MHz": -3.42, "axial_b_MHz": {"HSE06": 3.7, "DD-PBE0": 3.08, "r²SCAN": 4.51, "PBEsol": 5.61}, "principal_values_in_HSE06_MHz": [30.5, 19.5, 19.3], "axis_of_b_in_HSE06": "-0.23 0.83 0.50", "quadrupole_coupling_eQVzz/h_MHz": {"HSE06": -1.83, "DD-PBE0": -1.71, "r²SCAN": -1.91, "PBEsol": -2.13}, "η_in_HSE06": 0.31}, {"nucleus": "²⁹Si", "count": 1, "place_Å": "-2.18 -2.95 -0.17", "from_the_nearest_atom_with_the_most_spin_Å": 3.41, "neighbours": "1 O at 1.62 Å and 3 N at 1.69 to 1.74 Å", "spin_on_each_atom": {"HSE06": 0.004, "DD-PBE0": 0.004, "r²SCAN": 0.0, "PBEsol": 0.004}, "spin_in_its_sphere_in_HSE06": {"s": -0.004, "p": -0.006, "d": 0.008}, "isotropic_a_MHz": {"HSE06": 17.2, "DD-PBE0": 18.0, "r²SCAN": 17.4, "PBEsol": 13.9}, "axial_b_MHz": {"HSE06": -0.93, "DD-PBE0": -0.96, "r²SCAN": -0.78, "PBEsol": -0.78}, "principal_values_in_HSE06_MHz": [18.4, 17.8, 15.3], "axis_of_b_in_HSE06": "0.90 0.26 0.34"}, {"nucleus": "²⁹Si", "count": 1, "place_Å": "-0.82 -1.89 -2.56", "from_the_nearest_atom_with_the_most_spin_Å": 1.68, "neighbours": "1 O at 1.62 Å and 3 N at 1.68 to 1.74 Å", "spin_on_each_atom": {"HSE06": 0.007, "DD-PBE0": 0.007, "r²SCAN": 0.003, "PBEsol": 0.007}, "spin_in_its_sphere_in_HSE06": {"s": -0.003, "p": -0.004, "d": 0.011}, "isotropic_a_MHz": {"HSE06": 15.5, "DD-PBE0": 16.2, "r²SCAN": 16.3, "PBEsol": 12.6}, "axial_b_MHz": {"HSE06": -1.35, "DD-PBE0": -1.38, "r²SCAN": -1.17, "PBEsol": -1.12}, "principal_values_in_HSE06_MHz": [17.0, 16.8, 12.9], "axis_of_b_in_HSE06": "-0.06 0.99 -0.13"}, {"nucleus": "²⁹Si", "count": 1, "place_Å": "-2.16 0.93 -2.55", "from_the_nearest_atom_with_the_most_spin_Å": 1.69, "neighbours": "1 O at 1.63 Å and 3 N at 1.69 to 1.74 Å", "spin_on_each_atom": {"HSE06": 0.008, "DD-PBE0": 0.007, "r²SCAN": 0.005, "PBEsol": 0.01}, "spin_in_its_sphere_in_HSE06": {"s": -0.003, "p": -0.004, "d": 0.01}, "isotropic_a_MHz": {"HSE06": 15.0, "DD-PBE0": 15.7, "r²SCAN": 15.7, "PBEsol": 11.1}, "axial_b_MHz": {"HSE06": -1.2, "DD-PBE0": -1.22, "r²SCAN": -1.08, "PBEsol": -1.09}, "principal_values_in_HSE06_MHz": [16.3, 16.0, 12.6], "axis_of_b_in_HSE06": "-0.57 0.80 0.17"}, {"nucleus": "¹⁷O", "count": 1, "place_Å": "0.71 -2.16 2.52", "from_the_nearest_atom_with_the_most_spin_Å": 5.27, "neighbours": "2 Si at 1.62 to 1.63 Å", "spin_on_each_atom": {"HSE06": 0.011, "DD-PBE0": 0.011, "r²SCAN": 0.012, "PBEsol": 0.012}, "spin_in_its_sphere_in_HSE06": {"s": 0.001, "p": 0.009}, "isotropic_a_MHz": {"HSE06": -1.82, "DD-PBE0": -1.96, "r²SCAN": -1.92, "PBEsol": -1.23}, "core's_part_of_a_in_HSE06_MHz": 0.77, "axial_b_MHz": {"HSE06": -1.16, "DD-PBE0": -1.16, "r²SCAN": -1.24, "PBEsol": -1.13}, "principal_values_in_HSE06_MHz": [-4.15, -0.71, -0.61], "axis_of_b_in_HSE06": "0.50 0.22 0.84", "quadrupole_coupling_eQVzz/h_MHz": {"HSE06": -5.32, "DD-PBE0": -5.36, "r²SCAN": -5.06, "PBEsol": -5.0}, "η_in_HSE06": 0.09}], "agreement_between_methods": {"about": "Each is against HSE06. The overlap is 1 − Σ|s − s′|/Σ(|s| + |s′|) over all atoms, and is 1 where their spins are the same. The counts and the mean are over the shells above that have a principal value of 5 MHz or more in HSE06, and the mean is of the changes' sizes, in the principal value whose axis lies nearest to that of HSE06's largest.", "DD-PBE0": {"overlap_of_the_atoms'_spins": 0.97, "shells_with_the_same_sign_of_a": "7 of 7", "same_strongest_shell": true, "mean_change_in_the_largest_principal_value_percent": 6}, "r²SCAN": {"overlap_of_the_atoms'_spins": 0.96, "shells_with_the_same_sign_of_a": "7 of 7", "same_strongest_shell": true, "mean_change_in_the_largest_principal_value_percent": 10}, "PBEsol": {"overlap_of_the_atoms'_spins": 0.88, "shells_with_the_same_sign_of_a": "7 of 7", "same_strongest_shell": true, "mean_change_in_the_largest_principal_value_percent": 20}}, "host_crystal": {"space_group": "Cmc2_1", "primitive_cell_Å": ["0.0000 0.0000 4.8559", "4.4423 2.7505 0.0000", "-4.4423 2.7505 0.0000"], "supercell_matrix": [[-2, 2, 1], [-2, -2, -1], [0, -2, 1]], "nearest_image_Å": 13.5}, "run_times": ["a rough start in PBEsol or PBEsol+U, an HSE06 relaxation, and the couplings in HSE06 and then in the three other methods, in VASP (159 atoms): 8,359 s on 16 vCPUs (AMD EPYC)."]}